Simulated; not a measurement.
{"formula": "CeRu3B2", "space_group": "P6/mmm", "property": "plasma frequency and Fermi velocity", "method": {"name": "r²SCAN", "program": "The DFT code and BoltzTraP2 26.3.1", "known_error": "In our tests on 28 metals, its plasma frequencies missed the measured ones by 13% in the median and were mostly too high, most of all in the magnets Fe and FeSn, at 1.7 and 2.6 times the measured."}, "notes": ["BoltzTraP2 interpolated the bands from 528 irreducible k-points. The sums over the Fermi surface are at 300 K, without spin–orbit coupling. The plasma frequency is Drude's, unscreened. All electrons are taken to have one mean free path λ, which isn't calculated. Correlations that make electrons heavier are left out.", "Where Ce's 4f states lie at the Fermi level, their correlation can make the real velocity and plasma frequency far lower.", "The remaining notes are on the crystal's structure and ground state.", "r²SCAN leaves the 4f electron of trivalent Ce at the Fermi level, which can make an insulator a metal. A partly filled 4f shell has several states in r²SCAN, and a calculation can end in one that is up to 0.1 eV per atom above the lowest."], "values": {"plasma_frequency_eV": 3.94, "rms_fermi_velocity_1e5_m_per_s": 3.65, "resistivity_times_mean_free_path_1e-16_ohm_m2": 12.5, "lowest_plasma_frequency_eV": 3.21, "highest_plasma_frequency_eV": 5.09, "resistivity_times_mean_free_path_along_best_axis_1e-16_ohm_m2": 8.04, "resistivity_times_mean_free_path_along_worst_axis_1e-16_ohm_m2": 17.3}, "structure": {"cell": {"a": 5.511, "c": 2.998}, "sites": [["Ce", "1a", 0, 0, 0], ["Ru", "3g", 0.5, 0, 0.5], ["B", "2c", "1/3", "2/3", 0]], "relaxed_in": "r²SCAN", "starting_structure": "a measured one from the Crystallography Open Database"}, "ground_state": {"method": "r²SCAN", "program": "dft", "energy_above_hull_meV_per_atom": 0, "magnetic_order": "none"}, "notes_on_the_results": {"notes": ["The plasma frequency is 3.21 eV in the ab plane and 5.09 along c, with a root mean square of 3.94. On their own k-mesh, these sums have 0.59 states per eV and atom at the Fermi level.", "The resistivity times λ is 17.3 × 10⁻¹⁶ Ω m² in the ab plane and 8.04 along c, with a harmonic mean of 12.5."]}, "run_times": {"this_property": ["r²SCAN single point with band energies, 4 runs (6 atoms, 637 k-points): from 19 s (bands at 108 k-points) to 24 s (bands at 320 k-points) on 4 vCPUs (AMD EPYC), summing to 82 s.", "r²SCAN single point with band energies (6 atoms, 637 k-points, bands at 528 k-points): 13 s on 16 vCPUs (AMD EPYC).", "BoltzTraP2, band interpolation and Boltzmann transport, 3 runs (6 atoms, 7 bands): from 4 s (228 irreducible k-points) to 5 s (528 irreducible k-points) on 4 vCPUs (AMD EPYC), summing to 14 s.", "Together these used 9.9 vCPU-minutes."]}}